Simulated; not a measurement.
{"formula": "P2Se", "space_group": "Cm", "property": "refractive index and optical absorption", "method": {"name": "r²SCAN+rVV10 by independent particles, moved to HSE06's gap, without excitons, local fields, phonons or spin–orbit coupling", "program": "dft", "known_error": "In our tests on 54 crystals with direct gaps over 1.2 eV, it missed the refractive index measured below the gap by 3% on average, while Abbe numbers were about a quarter too high, and absorption near the edge was often only half the measured."}, "notes": ["Local fields would lower the index and the absorption most for light polarised perpendicular to its chains.", "The onsets share the error of HSE06's gap. In our tests on 150 semiconductors to which it gave 1 to 4 eV, HSE06 missed the measured gap by 0.3 eV on average, and was up to about 1 eV too narrow in ionic ones.", "Coordinates of k are in the reciprocal axes of the conventional cell."], "caution": "Some of these results are doubtful; see the notes after them.", "structure": {"cell": {"a": 10.537, "b": 3.329, "c": 8.79, "beta": 103.4}, "sites": [["P", "2a", 0, 0, 0], ["P", "2a", 0.1804, 0, 0.9055], ["P", "2a", 0.4257, 0, 0.6462], ["P", "2a", 0.6436, 0, 0.7319], ["Se", "2a", 0.5679, 0, 0.1811], ["Se", "2a", 0.9184, 0, 0.4642]], "relaxed_in": "r²SCAN+rVV10", "starting_structure": "a calculated one from the Alexandria database"}, "values": {"refractive_index_at_long_wavelengths": 2.82, "electronic_permittivity": 7.97, "refractive_index_at_589_nm": 3.16, "refractive_index_at_589_nm_by_polarisation": {"perpendicular to the bc plane": 2.79, "along c": 3.25, "along b": 3.42}, "birefringence_at_long_wavelengths": 0.553, "birefringence_at_589_nm": 0.627, "abbe_number": null, "onset_of_direct_absorption_at_1_per_μm_eV": 1.85, "onset_above_band_gap_eV": 0.81, "onset_of_direct_absorption_at_10_per_μm_eV": 2.65, "direct_absorption_at_589_nm_per_μm": 1.4, "efficiency_of_an_ideal_solar_cell_0.5_μm_thick_by_direct_absorption_percent": 12.3}, "ground_state": {"method": "r²SCAN+rVV10", "program": "dft", "energy_above_hull_meV_per_atom": 76, "magnetic_order": "none"}, "notes_on_the_results": {"notes": ["Every transition is moved up by 0.51 eV, which makes the least direct gap 1.62 eV, as in HSE06. The band gap in HSE06 is 1.05 eV, and without phonons nothing is absorbed between the two.", "The transition across r²SCAN+rVV10's least direct gap, at the zone-boundary point k = (1, 0, 0), is weak: its Kane energy 2|p|²/m is 0.21 eV, as a mean over polarisations. The first transition at that point whose mean Kane energy is 1 eV or more lies 2.06 eV higher.", "Some polarisation reaches 1 per μm at 1.69 eV, and at 2.54 eV all of them do, a spread of 0.86 eV. The first polarisation lies perpendicular to the ab plane and the last along b, 90° apart.", "Up to 9 eV, the mean ε₂, smoothed by 0.1 eV, has a peak of 16 at 5.3 eV.", "Light of 589 nm lies above the direct gap, so the index there is the real part of a complex one, which we haven't tested and which can change fast with the wavelength. The mean index rises by 0.4185 from 656 to 486 nm, for an Abbe number of 5.2, which doesn't count, since the crystal absorbs at or near those wavelengths.", "Sunlight (AM1.5G) offers 45.8 mA/cm² above the band gap of 1.05 eV, of which a film 500 nm thick on a mirror, with no reflection at its front, absorbs 18.3 by direct transitions. With only the radiative loss of a perfect absorber with that gap, a film's efficiency would be 12.3%. With so indirect a gap a real film also absorbs with a phonon's help, as silicon does, and could be far more efficient.", "The remaining notes are on the crystal's structure and ground state.", "At its size, the gap in r²SCAN+rVV10 is typically 20 to 40% too narrow, by our tests, and can be under half the real one."]}, "run_times": {"this_property": ["HSE06 single point with band energies (6 atoms, 135 k-points, bands at 3 k-points): 16 s on 16 vCPUs (AMD EPYC).", "r²SCAN+rVV10 single point with independent-particle optics (6 atoms, 225 k-points, 54 bands, k·p interpolation between the k-points): 44 s on 4 vCPUs (AMD EPYC).", "r²SCAN+rVV10 single point with independent-particle optics (6 atoms, 225 k-points, 1 k-point for the optics, 10 empty bands): 32 s on 4 vCPUs (AMD EPYC).", "Together these used 9.3 vCPU-minutes."]}}